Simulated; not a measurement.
{"formula": "Ca0.9Sr0.1Ni4O8", "space_group": "R-3m", "property": "random alloy", "of": {"alloy": "Ca1-xSrxNi4O8", "x": 0.1}, "method": {"name": "r²SCAN+U (U = 2.4 eV on Ni) on a special quasirandom cell of 130 atoms, at 0 K and without the entropy of mixing; the gap is HSE06's without spin–orbit coupling, from that cell's highest filled level to its lowest empty one", "program": "The DFT code, and icet 4.0 for the arrangement", "known_error": "We have no test on such alloys, and in our tests on seven alloys with a gap and no moments, whose interaction parameters were between 0 and 0.25 eV, those lay 0.03 eV from measured or fitted values on average, usually above."}, "notes": ["In our tests two codes' mixing energies differed by up to 1.3 meV per atom, which here would be 0.19 eV in the interaction parameter.", "r²SCAN+U can choose the wrong magnetic order for an end member, or give one to a crystal that really has none.", "The cell holds a single Sr atom, so it shows an isolated impurity and no clusters.", "The distances are means over each shared site's 6 nearest atoms.", "Our list of phases has no other structure of this formula, so none was compared."], "structure": {"cell": {"a": 5.662, "c": 16.87}, "sites": [[{"Ca": 0.9, "Sr": 0.1}, "3a", 0, 0, 0], ["Ni", "3b", 0, 0, 0.5], ["Ni", "9d", 0.5, 0, 0.5], ["O", "6c", 0, 0, 0.2229], ["O", "18h", 0.1558, 0.8442, 0.1077]], "relaxed_in": "r²SCAN+U", "starting_structure": "one between the relaxed CaNi4O8 and SrNi4O8, both begun in the structure of CaNi4O8, which is a calculated one from the Materials Project"}, "values": {"band_gap_eV": null, "mixing_energy_meV_per_atom": 1.2, "interaction_parameter_eV_per_shared_site": 0.172, "formation_energy_eV_per_atom": -1.264, "net_spin_moment_μB_per_atom": 0.0, "mean_sizes_of_spin_moments_in_atomic_spheres_μB": {"Ni": 0.43}, "density_g_per_cm3": 4.34, "volume_Å3_per_atom": 12.01, "volume_above_vegards_law_percent": 0.0, "mean_nearest_neighbour_distances_Å": {"Ca–O": 2.36, "Sr–O": 2.46}}, "ground_state": {"method": "r²SCAN+U", "program": "dft", "energy_above_hull_meV_per_atom": 18}, "notes_on_the_results": {"notes": ["Its gap in HSE06 has no value. For this cell, the quick way to the hybrid's levels needs more memory than its run had here, and the other way might outlast the hours that it's given.", "Among measured and predicted phases the hull is of NiO (Fm-3m), CaO2 (C2/c), O and SrNiO3 (Pnma), and lies 17 meV per atom below the end members in this structure, from which the mixing energy is taken.", "The cell's spins were started in the antiferromagnetic order that was found for CaNi4O8. No other start was tried, so a lower state may exist, and a real alloy's spins may be disordered. The mixing energy is taken from each end member's own lowest state, which for SrNi4O8 is antiferromagnetic.", "The structure is the supercell's average, in CaNi4O8's symmetry, and the atoms lie up to 0.11 Å from its sites. A learned potential took the relaxation's first steps, and DFT finished it.", "The formation energy is relative to fcc Ca, fcc Sr (ferromagnetic in r²SCAN+U, unlike the real metal; the moments lower it by about 8 meV per atom), Ni's fitted energy and O₂'s fitted energy."]}, "run_times": {"this_property": ["r²SCAN+U single point, 26 runs: from 6 s (13 atoms, 5×5×5 k-mesh, light settings) to 2.2 min (13 atoms, 4×4×4 k-mesh, spin-polarised) on 4 vCPUs (Intel Xeon), summing to 18 min.", "r²SCAN+U single point, 8 runs (spin-polarised): from 17 s (13 atoms, 400 k-points) to 3.9 min (26 atoms, 200 k-points) on 16 vCPUs (Intel Xeon), summing to 8.5 min.", "r²SCAN+U single point (130 atoms, 36 k-points, spin-polarised): 39 min on 32 vCPUs (Intel Xeon).", "r²SCAN+U search for the lowest filling of the orbitals, 4 runs (13 atoms, 16 k-points, spin-polarised, light settings): 15 to 21 s each on 4 vCPUs (Intel Xeon), summing to 71 s.", "r²SCAN+U relaxation, 2 runs (13 atoms, spin-polarised, 5 steps): 30 s (100 k-points) and 37 s (5×5×5 k-mesh) on 16 vCPUs (Intel Xeon).", "r²SCAN+U relaxation (130 atoms, 18 k-points, spin-polarised, 5 steps): 64 min on 32 vCPUs (AMD EPYC).", "r²SCAN+U single point with band energies, 6 runs (26 atoms, 200 k-points, spin-polarised): from 72 s (bands at 20 k-points) to 5.1 min (bands at 148 k-points) on 16 vCPUs (Intel Xeon), summing to 17 min.", "r²SCAN+U single point with band energies, 2 runs (130 atoms, 36 k-points, spin-polarised): 32 min (bands at 21 k-points) and 2.1 h (bands at 70 k-points) on 32 vCPUs.", "The learned potential PET-OMat, first guess at the structure, which DFT may not use (13 atoms): 9 s on 4 vCPUs (AMD EPYC).", "The learned potential PET-OMat, relaxations of the shaken end members, with the choice of their supercell (130 atoms): 85 s on 4 vCPUs (AMD EPYC).", "icet and the learned potential PET-OMat, search for a special quasirandom structure, and its relaxation to start DFT from (130 atoms): 39 s on 4 vCPUs (AMD EPYC).", "The DFT code, check of an input that wasn't run, unfinished: 15 s on 32 vCPUs (AMD EPYC).", "Together these used 146 vCPU-hours.", "Its runs, timed or not, include those on its pure end members."]}}